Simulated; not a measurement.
{"formula": "Ca2NiAgN", "space_group": "P4/mmm", "property": "orbital make-up of the electronic states", "method": {"name": "r²SCAN, with Löwdin's projections of the states", "program": "our DFT code", "known_error": "In our tests on 61 crystals, our DFT code and VASP agreed within 0.05 eV on a centre and 1 point on a share nine times in ten, but another choice of orbitals often changes a share by 10 to 60% of itself, and typically moves a centre by 0.1 eV, or by 0.3 for an early metal's d and 0.7 for a metal's p."}, "notes": ["Our DFT code projects the states on free atoms' orbitals, made orthogonal by Löwdin's method, and our own script averages over energy, so counts and shares are approximate.", "A shell's centre is the mean energy of the middle 80% of its filled states, over all its element's atoms, and its marks are the means around their 10% and 90% points. Its count includes its share of the bonds, so a formally empty shell has one too.", "What a shell has below the lowest energy that is counted, as in the 2s bands of N, O and F, is left out, so its count can be short.", "Energies are from the Fermi level, and states are counted down to −12 eV. A shell may have gaps between its marks, so its centre is a mean and needn't be a level. Weight in a distant band can pull a mark far out, and the centre too.", "Densities of states are of both spins, and are converged to about 5%, except beside narrow peaks and in dips. Those at the Fermi level are averaged over about 0.1 eV, so beside a steep edge they take in its tail.", "The rest of the states lies in shells that aren't named, such as most elements' outer s, or in no orbital, as between the atoms. Most metals' empty p shells aren't projected on, so their neighbours' counts and shares take in part of that weight.", "The empty d shell of Ca is projected on for the shares, and not for the counts.", "The d shell of Ca is wide enough to take in part of the neighbours' states, so its weight at the Fermi level can be too high."], "caution": "The crystal's structure or ground state is in some doubt; see the notes after the results.", "values": {"filled_shells": {"Ni 3d": {"electrons_per_atom": 8.7, "centre_eV": -2.22, "lower_mark_eV": -4.5, "upper_mark_eV": -1.0}, "Ag 4d": {"electrons_per_atom": 9.9, "centre_eV": -5.35, "lower_mark_eV": -5.6, "upper_mark_eV": -5.1}, "N 2p": {"electrons_per_atom": 4.6, "centre_eV": -4.04, "lower_mark_eV": -6.0, "upper_mark_eV": -1.2}}, "states_at_the_fermi_level_per_eV_per_atom": 0.38, "mean_states_per_eV_per_atom_in_ranges_from_the_fermi_level": {"−1.5 to 0 eV": 0.45, "−0.3 to 0 eV": 0.39, "0 to 0.3 eV": 0.31, "0 to 1.5 eV": 0.51}, "shares_at_the_fermi_level_percent": {"Ca 3d": 39, "Ni 3d": 22, "N 2p": 12, "Ag 4d": 1, "the rest": 26}, "states_at_the_fermi_level_per_eV_per_atom_of_its_element": {"Ca 3d": 0.36, "Ni 3d": 0.41, "Ag 4d": 0.016, "N 2p": 0.23}}, "structure": {"cell": {"a": 5.013, "c": 3.608}, "sites": [["Ca", "2e", 0, 0.5, 0.5], ["Ni", "1a", 0, 0, 0], ["Ag", "1c", 0.5, 0.5, 0], ["N", "1b", 0, 0, 0.5]], "relaxed_in": "r²SCAN", "starting_structure": "a calculated one from the Alexandria database"}, "ground_state": {"method": "r²SCAN", "program": "our DFT code", "energy_above_hull_meV_per_atom": 35, "magnetic_order": "antiferromagnetic"}, "notes_on_the_results": {"notes": ["Within 1.5 eV of the Fermi level the density of states, per eV and atom and averaged over about 0.1 eV, is highest (0.74) at the lower end of that range. Within 1.5 eV of the Fermi level it is lowest (0.29) at +0.20 eV.", "The remaining notes are on the crystal's structure and ground state.", "DFT often gives a metal weak moments that the real one lacks, so this one's may not be real."]}, "run_times": {"this_property": ["Our DFT code, r²SCAN single point with density of states, 2 runs (10 atoms, 250 k-points, 1,800-point k-mesh for the density of states, spin-polarised): 22 to 23 s each on 16 vCPUs (AMD EPYC).", "Of these, the runs added for the analysis of the shells (methods run: r²SCAN) used 6.1 vCPU-minutes.", "Of these, the runs added for the analysis of the Fermi level (methods run: r²SCAN) used 5.9 vCPU-minutes.", "A calculation may also rest on runs that weren't added for it."]}}